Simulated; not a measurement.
{"formula": "RhPd4Ag", "space_group": "Fddd", "property": "band gap", "method": {"name": "HSE06, without phonons or spin–orbit coupling", "program": "dft", "known_error": "In our tests HSE06 closed several narrow gaps, of up to 0.3 eV, and an optical one of 0.75 eV. A zero can also be false where the real crystal has a lower symmetry."}, "notes": ["The remaining notes are on the crystal's structure and ground state.", "r²SCAN can give a metal moments that are too large, or that the real one lacks, and can choose the wrong order."], "caution": "The crystal's structure or ground state is in some doubt; see the notes after the results.", "structure": {"origin_choice": 2, "cell": {"a": 5.553, "b": 7.872, "c": 16.634}, "sites": [["Rh", "8a", 0.125, 0.125, 0.125], ["Pd", "16g", 0.125, 0.125, 0.29], ["Pd", "16g", 0.125, 0.125, 0.456], ["Ag", "8b", 0.125, 0.125, 0.625]], "relaxed_in": "r²SCAN", "starting_structure": "a calculated one from the Alexandria database"}, "values": {"band_gap_eV": 0.0}, "ground_state": {"method": "r²SCAN", "program": "dft", "energy_above_hull_meV_per_atom": 75, "band_gap_eV": 0.0, "magnetic_order": "ferromagnetic"}, "notes_on_the_results": {"notes": ["Neither spin has a gap at the Fermi level in HSE06.", "The remaining notes are on the crystal's structure and ground state.", "The ground state leaves out spin–orbit coupling, which is strong on Rh, and can change or remove the moments, and with them the order and any gap."]}, "run_times": {"this_property": ["HSE06 single point with band energies (12 atoms, 96 k-points, bands at 11 k-points, spin-polarised): 65 s on 16 vCPUs (AMD EPYC).", "HSE06 single point (12 atoms, 96 k-points, spin-polarised): 82 s on 16 vCPUs (Intel Xeon).", "Together these used 39 vCPU-minutes."]}}